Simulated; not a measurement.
{"formula": "TiAu", "space_group": "P4/nmm", "property": "surface energy and work function", "of": {"face": "(1 0 0)", "termination": "half a plane of TiAu, with TiAu at 1.66 Å beneath it as cut"}, "method": {"name": "r²SCAN on a slab", "program": "dft", "known_error": "In our r²SCAN tests, work functions were 0.2 eV too low on average and up to 0.7 (37 faces of 16 crystals), and five elements' mean surface energies within 21% of measurement; compounds' are untested."}, "notes": ["The surface stress is rough: in our test on one face of a metal, it went from 0.8 to 1.9 N/m with the mesh and the thickness.", "The cut leaves half of one plane on each side, and a face that ends in a whole plane can have very different values.", "The cut breaks 24.7 Ti–Au (2.72 to 3.06 Å), 19.8 Ti–Ti (2.88 to 3.33 Å) and 9.9 Au–Au (2.90 Å) bonds per nm², for the two new faces together.", "The slab is bare and stoichiometric. A learned potential (PET-OMat) chose its cut and starting positions, from which r²SCAN relaxed it. A reconstruction may have been missed, and no other thickness was tried.", "The values leave out spin–orbit coupling.", "The remaining notes are on the crystal's structure and ground state.", "A real form can lie above another if it is made at high pressure or temperature. DFT can also misrank two forms, as r²SCAN puts rutile above anatase, and hcp Co above bcc."], "caution": "The crystal's structure or ground state is in some doubt; see the notes after the results.", "structure": {"origin_choice": 2, "cell": {"a": 3.326, "c": 6.085}, "sites": [["Ti", "2c", 0.25, 0.25, 0.136], ["Au", "2c", 0.25, 0.25, 0.6395]], "relaxed_in": "r²SCAN", "starting_structure": "a calculated one from the Materials Project", "slab": {"atoms": 40, "thickness_A": 16.6, "surface_cell": {"a": 3.33, "b": 12.17, "gamma": 90.0}}}, "values": {"surface_energy_J_per_m2": 2.04, "work_function_eV": 3.73, "tensile_surface_stress_averaged_over_directions_N_per_m": 2.1, "outer_atoms_move_out_from_slab_middle_A": {"Ti": -0.29, "Au": -0.13}}, "ground_state": {"method": "r²SCAN", "program": "dft", "energy_above_hull_meV_per_atom": 6, "magnetic_order": "none"}, "notes_on_the_results": {"notes": ["Another cut of this face gives 2.01 J/m².", "The remaining notes are on the crystal's structure and ground state.", "The crystal lies 6 meV per atom above another structure of this formula, one from the Materials Project in space group Pmma."]}, "run_times": {"this_property": ["The learned potential PET-OMat, first guess at the structure, which DFT may not use (4 atoms): 5 s on 4 vCPUs (AMD EPYC).", "The learned potential PET-OMat, screening and relaxations of candidate slabs, 3 runs (at most 112 atoms): from 22 s (1 face) to 73 s (14 faces) on 16 vCPUs (Intel Xeon), summing to 2.1 min.", "r²SCAN relaxation in a fixed cell, 4 runs (cell with vacuum): from 8 s (12 atoms, 121 k-points, 4 steps) to 93 s (40 atoms, 33 k-points, 5 steps) on 16 vCPUs (AMD EPYC), summing to 2.6 min.", "r²SCAN single point, 5 runs: from 7 s (4 atoms, 3,179 k-points) to 27 s (4 atoms, 3,128 k-points) on 4 vCPUs (AMD EPYC), summing to 88 s.", "r²SCAN single point, 3 runs (cell with vacuum): from 26 s (20 atoms, 153 k-points) to 1.9 min (40 atoms, 85 k-points) on 16 vCPUs (AMD EPYC), summing to 2.8 min.", "Together these used 2.1 vCPU-hours.", "These runs were for 4 cuts of its faces together."]}}